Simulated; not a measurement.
{"material": "amorphous Lu₀.₇Zr₀.₃O₁.₆₅ on monolayer MoSe₂", "family": "amorphous insulators on monolayer channels", "design": {"channel": "MoSe2", "host": "Lu", "guest": "Zr", "share": 0.3, "nitrogen": 0}, "what": "one periodic stack of amorphous Lu₀.₇Zr₀.₃O₁.₆₅ and monolayer MoSe₂, with two interfaces", "formula": "Lu30Mo12Zr13H8O75Se24", "method": "A stack is periodic, with one perfect trigonal prismatic sheet of 12 formula units between the two faces of a film of the insulator. The film was melted and quenched alone by the learned potential PET-MAD, with every mass set to 25 u, and four hydrogens on each face, which extra anions balance (two H₂O in an oxide). Restraints kept it within 21 Å, the anions apart, and each hydrogen on an anion near its face. That potential, with D3's dispersion, laid the sheet on the film and set the stack's height. Then r²SCAN+rVV10 relaxed its atoms for up to about eight steps at Γ, and r²SCAN at one other k-point lined up the sheet and the film's middle by the potentials at their atoms. The insulator's edges are medians over 6 cells of the glass alone, which PET-MAD quenched and r²SCAN relaxed. They are from PBE0 with 1/ε∞ of exact exchange, in one snapshot of PET-MAD's zero-point and 300 K vibrations. The sheet is cut from the 2H crystal, as r²SCAN+rVV10 relaxes that. Its edges are the free sheet's in HSE06, each moved as spin–orbit coupling moves r²SCAN's. The code is our DFT code, but for the crystal, the spin–orbit shifts and the glass's ε∞, which are VASP's.", "check_against_measurements": {"summary": "This method failed its check, against 20 barriers for holes by photoemission on MoS₂ and WS₂ of one or more layers. A change of insulator was 1.31 eV off (root mean square), where 0.5 was allowed and predicting no change gives 1.28. The values were 1.0 eV off, and the worst, one each of TiO₂ and ZnO, 2.5 eV. Three changes of channel on silica were 0.95 eV off, against 0.57. Six conduction edges by internal photoemission were from 0.4 eV too low to 1.4 eV too high. These figures are from before hydrogen was tethered to the anions in the melt. The channel's gap, which the barrier for electrons subtracts, is unchecked, as are the density, the permittivity and the bonds.", "properties": {}}, "caveats": ["The barriers rest on the dipoles of the film's faces, which the potential and the assumed amount of hydrogen set, and the standard errors leave that out. The potential feels no long-range field, and nothing keeps a film unpolarised. So a stack's barriers are for the film's middle, between faces whose own can differ by 2 eV. An insulator that is grown on a sheet may meet it quite differently, and its screening of the sheet's gap isn't included.", "A stack has a gap if r²SCAN gives it over 0.3 eV at its one k-point. The others are averaged in, and the mean is unsound if they are the majority.", "By our own rule, a cell is partly crystallised if its cations' strongest Bragg peak is over half a perfect crystal's. Glassy ones have 0.15 to 0.4 of it, and some lie between.", "The hybrid's gaps of these glasses can miss those of real films by about 2 eV either way. Silica's is 9.9 eV against a measured 8.9 (Afanas'ev and Stesmans, 2000).", "The quick quench leaves defects in some films, such as molecules of water, or silicon with under four anions."], "this_stack": {"electron_barrier_ev": 2.263, "hole_barrier_ev": 1.762, "r2scan_gap_at_one_k_point_ev": 1.963}, "mean_of_all_stacks": {"electron_barrier_ev": 2.535, "hole_barrier_ev": 1.491, "percent_with_a_gap": 100.0}, "partly_crystallised": false, "strongest_bragg_peak_of_the_cations": 0.452, "closest_pair_across_without_hydrogen": {"atoms": "Se–O", "angstrom": 2.92}, "hydrogens_on_no_anion": 0, "quench_ps": 13.8, "structure_from_learned_potential": {"lattice_angstrom": [[11.46, 0.0, 0.0], [-5.73, 9.924, 0.0], [0.0, 0.0, 24.059]], "sites_fractional": [["Mo", 0.1701, 0.6744, 0.0771], ["Se", 0.8353, 0.3434, 0.0093], ["Se", 0.8372, 0.3424, 0.1464], ["Mo", 0.3357, 0.0091, 0.0767], ["Se", 0.0031, 0.6753, 0.0087], ["Se", 0.0062, 0.6785, 0.1452], ["Mo", 0.1692, 0.1753, 0.0769], ["Se", 0.8356, 0.8429, 0.0082], ["Se", 0.8367, 0.8433, 0.146], ["Mo", 0.3349, 0.508, 0.0772], ["Se", 0.0028, 0.1758, 0.0083], ["Se", 0.003, 0.1759, 0.1459], ["Mo", 0.5043, 0.8443, 0.0771], ["Se", 0.169, 0.5077, 0.008], ["Se", 0.1694, 0.5087, 0.1463], ["Mo", 0.5024, 0.342, 0.0776], ["Se", 0.1696, 0.0095, 0.0079], ["Se", 0.1693, 0.0091, 0.1457], ["Mo", 0.6711, 0.6765, 0.0774], ["Se", 0.3368, 0.3431, 0.0088], ["Se", 0.3352, 0.3418, 0.146], ["Mo", 0.8361, 0.0098, 0.0773], ["Se", 0.5037, 0.675, 0.0091], ["Se", 0.5025, 0.6767, 0.1449], ["Mo", 0.6692, 0.1768, 0.0778], ["Se", 0.3368, 0.8413, 0.009], ["Se", 0.3367, 0.8431, 0.1457], ["Mo", 0.8371, 0.5097, 0.0781], ["Se", 0.5026, 0.1768, 0.0085], ["Se", 0.5008, 0.1746, 0.146], ["Mo", 0.0029, 0.8434, 0.0768], ["Se", 0.6707, 0.5088, 0.009], ["Se", 0.668, 0.509, 0.1464], ["Mo", 0.0031, 0.3427, 0.0773], ["Se", 0.6706, 0.0122, 0.0093], ["Se", 0.6696, 0.01, 0.1463], ["Lu", 0.8611, 0.3629, 0.8192], ["O", 0.3299, 0.8474, 0.6367], ["O", 0.5223, 0.0815, 0.7042], ["Lu", 0.547, 0.2654, 0.7471], ["Zr", 0.5327, 0.6991, 0.8709], ["O", 0.3693, 0.6855, 0.5433], ["O", 0.3307, 0.4184, 0.385], ["O", 0.5628, 0.6412, 0.4277], ["O", 0.7211, 0.5149, 0.6013], ["O", 0.3558, 0.2476, 0.7872], ["Zr", 0.9099, 0.6437, 0.5575], ["Lu", 0.7012, 0.5376, 0.827], ["O", 0.1938, 0.5062, 0.616], ["O", 0.6678, 0.3384, 0.8215], ["O", 0.3412, 0.5546, 0.8826], ["Lu", 0.4505, 0.0967, 0.6224], ["O", 0.145, 0.3442, 0.8283], ["O", 0.0402, 0.5178, 0.7759], ["O", 0.0766, 0.8917, 0.8192], ["O", 0.8384, 0.5339, 0.2566], ["Zr", 0.9371, 0.3501, 0.478], ["Lu", 0.0441, 0.2298, 0.6237], ["O", 0.7092, 0.8361, 0.5703], ["O", 0.926, 0.4829, 0.4246], ["Zr", 0.4573, 0.4411, 0.447], ["Lu", 0.7007, 0.0432, 0.5562], ["O", 0.4564, 0.2357, 0.5522], ["O", 0.4942, 0.9993, 0.5462], ["O", 0.3289, 0.6866, 0.3514], ["O", 0.2565, 0.3027, 0.5945], ["O", 0.2913, 0.6435, 0.7171], ["Lu", 0.7331, 0.1447, 0.6919], ["O", 0.3064, 0.0243, 0.4796], ["Lu", 0.2383, 0.454, 0.5382], ["O", 0.9073, 0.5775, 0.8618], ["Lu", 0.4458, 0.191, 0.3569], ["O", 0.0023, 0.0363, 0.578], ["Lu", 0.8641, 0.6242, 0.4035], ["Lu", 0.5556, 0.7429, 0.5009], ["O", 0.2166, 0.7228, 0.8465], ["Lu", 0.5535, 0.6777, 0.7366], ["Lu", 0.0078, 0.1856, 0.7692], ["Lu", 0.2673, 0.0624, 0.8434], ["O", 0.9515, 0.0129, 0.7127], ["Lu", 0.086, 0.5031, 0.6874], ["O", 0.0146, 0.6486, 0.3393], ["O", 0.1652, 0.8033, 0.7251], ["O", 0.5427, 0.5107, 0.8807], ["O", 0.1438, 0.4538, 0.4535], ["O", 0.5543, 0.8415, 0.6899], ["Lu", 0.2492, 0.5692, 0.8044], ["O", 0.2344, 0.1477, 0.3772], ["O", 0.4514, 0.2755, 0.6675], ["Lu", 0.2228, 0.1301, 0.5448], ["O", 0.4584, 0.7628, 0.8049], ["O", 0.1136, 0.7516, 0.557], ["O", 0.7389, 0.3619, 0.701], ["Lu", 0.4959, 0.4168, 0.5978], ["O", 0.6699, 0.1802, 0.6073], ["O", 0.4728, 0.5231, 0.5251], ["Zr", 0.8406, 0.9002, 0.641], ["O", 0.557, 0.0961, 0.396], ["O", 0.5318, 0.3055, 0.287], ["O", 0.3881, 0.5002, 0.7798], ["O", 0.9497, 0.3226, 0.8866], ["Lu", 0.3992, 0.8709, 0.7307], ["O", 0.014, 0.2937, 0.5419], ["Zr", 0.3965, 0.8837, 0.8702], ["O", 0.5936, 0.8841, 0.3558], ["O", 0.3295, 0.9843, 0.9084], ["O", 0.5412, 0.8557, 0.9078], ["O", 0.2587, 0.2077, 0.893], ["O", 0.4657, 0.5486, 0.6596], ["O", 0.8146, 0.0629, 0.6315], ["O", 0.3102, 0.9753, 0.3536], ["Zr", 0.6521, 0.4932, 0.277], ["O", 0.5461, 0.6002, 0.2691], ["Lu", 0.7789, 0.5765, 0.6907], ["O", 0.9492, 0.2073, 0.4132], ["O", 0.08, 0.0499, 0.4641], ["O", 0.8792, 0.6641, 0.7679], ["Zr", 0.4162, 0.8818, 0.3818], ["O", 0.8704, 0.7175, 0.4882], ["Lu", 0.1332, 0.5933, 0.3918], ["O", 0.2313, 0.012, 0.6143], ["Lu", 0.8882, 0.8614, 0.7785], ["O", 0.5272, 0.3166, 0.4306], ["O", 0.4658, 0.8495, 0.456], ["O", 0.9346, 0.7887, 0.6183], ["Lu", 0.5024, 0.6679, 0.3485], ["O", 0.6958, 0.5611, 0.352], ["O", 0.4054, 0.9933, 0.8039], ["Lu", 0.3876, 0.6841, 0.6343], ["O", 0.942, 0.0331, 0.8325], ["Zr", 0.1504, 0.2474, 0.4179], ["Lu", 0.8969, 0.9175, 0.507], ["O", 0.7385, 0.1858, 0.4851], ["Zr", 0.3486, 0.3776, 0.8545], ["O", 0.7535, 0.7558, 0.7002], ["O", 0.689, 0.7348, 0.8156], ["O", 0.7423, 0.9466, 0.476], ["O", 0.1425, 0.314, 0.7064], ["O", 0.8342, 0.1975, 0.7694], ["O", 0.9755, 0.8437, 0.3834], ["Lu", 0.8135, 0.3801, 0.6154], ["O", 0.9287, 0.3139, 0.6587], ["Lu", 0.5305, 0.163, 0.4861], ["O", 0.2059, 0.7825, 0.4304], ["Zr", 0.1398, 0.8214, 0.6407], ["O", 0.2693, 0.3031, 0.4836], ["Lu", 0.7297, 0.0596, 0.4108], ["O", 0.9768, 0.5935, 0.6477], ["Lu", 0.31, 0.8303, 0.5164], ["Lu", 0.3469, 0.3652, 0.7115], ["Zr", 0.0659, 0.7165, 0.7986], ["O", 0.8942, 0.4651, 0.535], ["Zr", 0.1771, 0.9617, 0.4142], ["O", 0.6051, 0.49, 0.7457], ["H", 0.965, 0.6071, 0.3049], ["H", 0.8811, 0.5357, 0.2219], ["H", 0.515, 0.6142, 0.2334], ["H", 0.984, 0.835, 0.3439], ["H", 0.9781, 0.0459, 0.8694], ["H", 0.9356, 0.578, 0.8995], ["H", 0.9164, 0.2681, 0.9193], ["H", 0.0811, 0.3321, 0.8598]]}, "structure_after_r2scan": {"lattice_angstrom": [[11.46, 0.0, 0.0], [-5.73, 9.924, 0.0], [0.0, 0.0, 24.059]], "sites_fractional": [["Mo", 0.1771, 0.6785, 0.0773], ["Se", 0.8431, 0.3469, 0.0086], ["Se", 0.8442, 0.3451, 0.146], ["Mo", 0.3425, 0.0127, 0.0766], ["Se", 0.0105, 0.6795, 0.0082], ["Se", 0.0126, 0.6819, 0.1462], ["Mo", 0.1771, 0.1796, 0.0767], ["Se", 0.8435, 0.8467, 0.0077], ["Se", 0.8442, 0.8471, 0.1462], ["Mo", 0.3426, 0.512, 0.077], ["Se", 0.0104, 0.1798, 0.0075], ["Se", 0.0108, 0.1796, 0.146], ["Mo", 0.5115, 0.848, 0.0769], ["Se", 0.1764, 0.5122, 0.0075], ["Se", 0.1769, 0.5124, 0.1465], ["Mo", 0.5092, 0.3456, 0.0771], ["Se", 0.1769, 0.0135, 0.0072], ["Se", 0.1771, 0.0134, 0.146], ["Mo", 0.6778, 0.6798, 0.0772], ["Se", 0.3439, 0.347, 0.0079], ["Se", 0.3427, 0.3457, 0.1463], ["Mo", 0.8435, 0.0136, 0.0772], ["Se", 0.5111, 0.6793, 0.0085], ["Se", 0.5096, 0.6805, 0.1448], ["Mo", 0.6759, 0.1798, 0.0775], ["Se", 0.3434, 0.8449, 0.0088], ["Se", 0.3439, 0.8468, 0.146], ["Mo", 0.8442, 0.5136, 0.0781], ["Se", 0.5093, 0.1793, 0.0075], ["Se", 0.5082, 0.1783, 0.1462], ["Mo", 0.0108, 0.8473, 0.077], ["Se", 0.6779, 0.5125, 0.0084], ["Se", 0.6746, 0.512, 0.1463], ["Mo", 0.0109, 0.3464, 0.0771], ["Se", 0.6779, 0.0152, 0.0081], ["Se", 0.6771, 0.0137, 0.1465], ["Lu", 0.8429, 0.3651, 0.8013], ["O", 0.3299, 0.8476, 0.6368], ["O", 0.5154, 0.0819, 0.7057], ["Lu", 0.5416, 0.2643, 0.7486], ["Zr", 0.5283, 0.7049, 0.8719], ["O", 0.3723, 0.6867, 0.5423], ["O", 0.3292, 0.4179, 0.3837], ["O", 0.5626, 0.6393, 0.4262], ["O", 0.7186, 0.5092, 0.6043], ["O", 0.3545, 0.2544, 0.7886], ["Zr", 0.9065, 0.6279, 0.5594], ["Lu", 0.6966, 0.5426, 0.828], ["O", 0.2005, 0.5133, 0.615], ["O", 0.6556, 0.3409, 0.8237], ["O", 0.3366, 0.5601, 0.8841], ["Lu", 0.4471, 0.0956, 0.6229], ["O", 0.143, 0.3506, 0.8273], ["O", 0.0427, 0.5259, 0.773], ["O", 0.0746, 0.8972, 0.8183], ["O", 0.8334, 0.5179, 0.2564], ["Zr", 0.9351, 0.3454, 0.4822], ["Lu", 0.0431, 0.2252, 0.6251], ["O", 0.7049, 0.8311, 0.5706], ["O", 0.9287, 0.4885, 0.4333], ["Zr", 0.4558, 0.4381, 0.4455], ["Lu", 0.6977, 0.0396, 0.5548], ["O", 0.4585, 0.2361, 0.5527], ["O", 0.4927, 0.0008, 0.547], ["O", 0.3247, 0.6833, 0.3525], ["O", 0.2574, 0.3028, 0.5938], ["O", 0.2993, 0.6485, 0.7171], ["Lu", 0.7071, 0.0913, 0.693], ["O", 0.306, 0.0234, 0.4804], ["Lu", 0.2408, 0.4532, 0.5382], ["O", 0.902, 0.5796, 0.8587], ["Lu", 0.4442, 0.1874, 0.356], ["O", 0.0047, 0.0313, 0.5772], ["Lu", 0.8584, 0.6174, 0.4063], ["Lu", 0.557, 0.7403, 0.4997], ["O", 0.2135, 0.7297, 0.8468], ["Lu", 0.5528, 0.6864, 0.7387], ["Lu", 0.0011, 0.1958, 0.7665], ["Lu", 0.2623, 0.0685, 0.8433], ["O", 0.9483, 0.0223, 0.7109], ["Lu", 0.0914, 0.5034, 0.6861], ["O", 0.0058, 0.6299, 0.3403], ["O", 0.1636, 0.8057, 0.7247], ["O", 0.5384, 0.5178, 0.8819], ["O", 0.1417, 0.4476, 0.4542], ["O", 0.5656, 0.8643, 0.693], ["Lu", 0.2451, 0.574, 0.8053], ["O", 0.2352, 0.1468, 0.3779], ["O", 0.4534, 0.2797, 0.6682], ["Lu", 0.2214, 0.1287, 0.5443], ["O", 0.4554, 0.7715, 0.8064], ["O", 0.1113, 0.7446, 0.5566], ["O", 0.748, 0.3797, 0.7124], ["Lu", 0.4962, 0.4172, 0.5976], ["O", 0.6665, 0.1679, 0.6135], ["O", 0.4725, 0.5207, 0.5238], ["Zr", 0.8432, 0.8989, 0.6388], ["O", 0.5556, 0.0947, 0.3954], ["O", 0.5269, 0.2998, 0.2846], ["O", 0.389, 0.5096, 0.7819], ["O", 0.9361, 0.3318, 0.8727], ["Lu", 0.3895, 0.8731, 0.7329], ["O", 0.0181, 0.2916, 0.5433], ["Zr", 0.3925, 0.8911, 0.871], ["O", 0.5894, 0.88, 0.3553], ["O", 0.3267, 0.9928, 0.9096], ["O", 0.5333, 0.8597, 0.9099], ["O", 0.2506, 0.2126, 0.8936], ["O", 0.4707, 0.5563, 0.6594], ["O", 0.8181, 0.0603, 0.6264], ["O", 0.3084, 0.9722, 0.3534], ["Zr", 0.6509, 0.4867, 0.278], ["O", 0.5522, 0.6021, 0.2697], ["Lu", 0.7747, 0.5837, 0.6919], ["O", 0.9475, 0.2046, 0.4131], ["O", 0.0766, 0.0432, 0.4633], ["O", 0.8762, 0.6727, 0.7684], ["Zr", 0.4143, 0.8794, 0.3824], ["O", 0.8649, 0.7065, 0.4902], ["Lu", 0.1321, 0.5893, 0.3948], ["O", 0.2285, 0.0079, 0.6127], ["Lu", 0.887, 0.8706, 0.7788], ["O", 0.5242, 0.3125, 0.4299], ["O", 0.4724, 0.8559, 0.4568], ["O", 0.9306, 0.7817, 0.6181], ["Lu", 0.4969, 0.6632, 0.348], ["O", 0.6893, 0.5452, 0.3538], ["O", 0.4002, 0.0011, 0.8044], ["Lu", 0.3914, 0.6888, 0.6335], ["O", 0.9491, 0.0472, 0.8309], ["Zr", 0.1481, 0.2464, 0.417], ["Lu", 0.8965, 0.909, 0.5074], ["O", 0.7363, 0.1804, 0.4851], ["Zr", 0.3437, 0.3838, 0.8553], ["O", 0.7531, 0.7646, 0.7013], ["O", 0.6874, 0.7441, 0.8169], ["O", 0.7449, 0.9422, 0.4751], ["O", 0.1484, 0.3222, 0.7063], ["O", 0.8121, 0.1803, 0.7673], ["O", 0.9826, 0.8316, 0.3811], ["Lu", 0.8044, 0.3679, 0.6267], ["O", 0.9289, 0.3069, 0.665], ["Lu", 0.5285, 0.1611, 0.486], ["O", 0.2094, 0.7818, 0.4314], ["Zr", 0.1371, 0.8174, 0.6397], ["O", 0.2686, 0.2997, 0.4822], ["Lu", 0.7271, 0.055, 0.4107], ["O", 0.9771, 0.5917, 0.6478], ["Lu", 0.3102, 0.8306, 0.5172], ["Lu", 0.3526, 0.3751, 0.7131], ["Zr", 0.0607, 0.7194, 0.7986], ["O", 0.8847, 0.4452, 0.5429], ["Zr", 0.177, 0.961, 0.4148], ["O", 0.6008, 0.4984, 0.7465], ["H", 0.9588, 0.59, 0.3054], ["H", 0.857, 0.4761, 0.227], ["H", 0.5292, 0.6251, 0.2341], ["H", 0.0031, 0.8084, 0.3449], ["H", 0.9972, 0.0674, 0.8656], ["H", 0.9266, 0.552, 0.8925], ["H", 0.888, 0.2566, 0.8975], ["H", 0.0711, 0.3407, 0.8549]]}, "definitions": "The barrier for holes is the channel's valence edge less the insulator's, and that for electrons is the insulator's conduction edge less the channel's. By our own rule, the glass's valence edge passes over one filled level for every 20 anions, which in oxides usually puts it 0.2 to 0.7 eV under the highest, and with nitrogen can put it further. Its conduction edge passes over up to as many empty levels that are spread over fewer than ten atoms.", "run_times": ["r²SCAN and HSE06 on the channel in our DFT code, 2 runs (3 to 12 atoms): 10 to 58 s each on 16 vCPUs (AMD EPYC).", "melt, quench and vibrations of the glass with PET-MAD, 6 runs (98 atoms): 1,719 to 1,880 s each on 4 vCPUs (AMD EPYC).", "r²SCAN relaxation of the glass in our DFT code, 6 runs (98 atoms): 248 to 1,108 s each on 16 vCPUs (AMD EPYC, Intel Xeon).", "levels of the glass in our DFT code, once with HSE06 and twice with dielectric-dependent PBE0, 6 runs (98 atoms): 368 to 1,515 s each on 16 vCPUs (AMD EPYC, Intel Xeon).", "melt and quench of the film with PET-MAD, 16 runs (126 atoms): 690 to 2,438 s each on 4 vCPUs (AMD EPYC, Intel Xeon).", "relaxation of the sheet on the film with PET-MAD and D3, 16 runs (162 atoms): 338 to 727 s each on 4 vCPUs (AMD EPYC).", "r²SCAN+rVV10 relaxation of the stack in our DFT code, 16 runs (162 atoms): 112 to 568 s each on 16 vCPUs (AMD EPYC, Intel Xeon)."]}